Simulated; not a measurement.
{"fragment": "AlBr2Cl", "formula": "AlBr2Cl", "face": "Al₃Sc(111)", "about": "Part of a network of reactions for the thermal atomic layer deposition of Al3Sc on itself. The slab was cut from the crystal at rev-vdW-DF2's lattice (a = 4.094 Å), and is 7.3 Å thick, with its lowest 50% of atoms held and Al and Sc outermost. In rev-vdW-DF2 it had the lowest surface energy of 9 endings of 5 low-index faces that aren't polar, each in its smallest cell, at chemical potentials midway between those of the film's equilibria with its two neighbouring solids. In rev-vdW-DF2's tests of this slab with Cl, CO and an adatom, a finer k-mesh than the energies' moved an energy of adsorption by up to 0.03 eV (2.3%), a wider cell (where the site was the same) by 0.04 eV (2.8%), and more held layers by 0.11 eV (7.6%), where the percentages are of those energies' mean size.", "method": "Plane-wave PAW DFT. rev-vdW-DF2 made the structures and vibrations, from starts that learned potentials proposed, and r²SCAN+rVV10, optB88-vdW and RPBE are single points on those structures. optB88-vdW is close kin to rev-vdW-DF2, so their agreement shows little, and RPBE has no dispersion, so it binds large fragments too weakly. A star marks what is adsorbed. Each fragment is alone in its cell on a clean face, where a film that grows is crowded and rough. Energies are electronic, with no zero-point energy unless they say so. The slab is Al48Sc16, with its lowest 32 atoms held, in a cell of 1.16 nm² by 25 Å, with a dipole correction. Its k-mesh is 2×2 shifted for structures and 3×3 shifted for energies, which are extrapolated from a Gaussian smearing of 0.2 eV. Each energy had a search for lower electronic states. rev-vdW-DF2's also tested for a magnet, and the other methods have spin only where it found one. Free molecules and solids were relaxed in rev-vdW-DF2 too, in cells and meshes of their own, and each method has one cutoff for them and the slab. Atoms count as bonded within 1.22 times the sum of their covalent radii plus 0.1 Å, and hollows of different stacking aren't told apart. Wavenumbers are with the slab held still, so by the reduced mass the stretch of a bond to one of its atoms is too low, by up to about half where that atom is much the lighter.", "search": "The learned potential PET-MAD relaxed 112 starts, which were made by docking it at random sites. It then tried 64 changes to the lowest. Another learned potential relaxed 144 more starts. DFT relaxed 5 of the proposed structures.", "known_errors": ["Against 9 binding energies of H, O and small molecules on Ru, Rh and Ir, derived from measurements, the mean absolute error was 0.33 eV (29% of the mean size) in rev-vdW-DF2, 0.49 (43%) in r²SCAN+rVV10, 0.33 (29%) in optB88-vdW and 0.29 (25%) in RPBE. In rev-vdW-DF2, all of them were too strong. RPBE's error is mostly that of NH₃ and two alkanes, which it binds too weakly or not at all. In rev-vdW-DF2, 7 differences between them of over 0.2 eV (0.61 on average) were 25% off, and 100% had the right sign. So rev-vdW-DF2 missed our pass mark (0.2 eV and 25%, with differences under 50% off and 85% right in sign). Trends between faces are barely tested. No measured case had a halogen, a precursor or a large ligand, or was on Mo or a compound.", "In all 26 whole reactions that were checked against tabulated enthalpies (of metal halides, carbonyls and RuO₄), all four methods put the way from the gaseous precursor to the film too far uphill, by a mean 1.6 to 1.9 eV a molecule (47% to 57% of the mean size). Their spread doesn't show this error, and how it's shared among the steps is unknown.", "A random 75 early fragments were searched again, about three times as hard and from another seed. In rev-vdW-DF2 that found a state over 0.1 eV lower (3% of a mean formation energy) in 6 of them, by at most 0.8 eV. The larger ones among them had had about 50 to 65 starts on PET-MAD, where later ones have 112."], "first_starts_that_became_something_else_on_PET-MAD": {"AlBr* + Br* + Cl*": 3, "AlBrCl* + Br*": 3, "Al* + 2 Br* + Cl*": 1, "AlBr2* + Cl*": 1}, "adsorption_energy_eV": {"reaction": "AlBr2Cl(g) → AlBr2Cl*", "rev-vdW-DF2": -2.0, "r²SCAN+rVV10": -2.04, "optB88-vdW": -2.03, "RPBE": -1.04, "range": "1.00 eV, 56% of their mean size (0.04 eV without RPBE)", "signs": "agree"}, "formation_energy_eV": {"reaction": "Al(solid) + 2 HBr(g) + HCl(g) → AlBr2Cl* + 1.5 H2(g)", "rev-vdW-DF2": -4.99, "r²SCAN+rVV10": -5.16, "optB88-vdW": -5.3, "RPBE": -3.94, "range": "1.36 eV, 28% of their mean size (0.31 eV without RPBE)", "signs": "agree"}, "desorption": {"about": "Whole, by detailed balance with an ideal gas, assuming that every collision sticks with no barrier, on 15 sites a nm². It may react sooner. The adsorbate's atoms vibrate harmonically on a rigid slab, with imaginary modes and those under 50 cm⁻¹ raised to that, which understates the entropy of what is loosely bound.", "°C": [200, 300, 400], "rev-vdW-DF2_zero_point_change_on_adsorbing_eV": -0.0, "free_energy_of_adsorption_at_10_Pa_eV": {"rev-vdW-DF2": [-0.73, -0.48, -0.23], "r²SCAN+rVV10": [-0.77, -0.52, -0.27], "optB88-vdW": [-0.76, -0.51, -0.26], "RPBE": [0.23, 0.48, 0.73]}, "log10_rate_constant_per_s": {"rev-vdW-DF2": [-4.0, -0.5, 1.9], "r²SCAN+rVV10": [-4.5, -0.9, 1.6], "optB88-vdW": [-4.4, -0.8, 1.7], "RPBE": [6.2, 7.9, 9.1], "range": [10.7, 8.8, 7.5], "range_without_RPBE": [0.5, 0.4, 0.3]}}, "in_rev-vdW-DF2": {"bonded": "Al to 2 Al and 1 Sc; Br to 1 Al and 1 Sc; Br to 1 Sc", "bonds_to_the_slab_Å": {"Al1–Al(s)": [2.62, 3.02], "Al1–Sc(s)": [3.13], "Br2–Sc(s)": [2.89], "Br2–Al(s)": [3.0], "Br3–Sc(s)": [2.81]}, "own_bonds_Å": {"Al1–Br2": 2.57, "Al1–Br3": 2.41, "Al1–Cl4": 2.13}, "bader_charge_e": -1.02, "bader_charges_e": {"Al1": 1.29, "Br2": -0.74, "Br3": -0.76, "Cl4": -0.81}, "work_function_eV": {"clean": 4.43, "with_it": 5.01}, "d_band_centre_of_the_bonded_atoms_when_clean_eV": 1.95, "largest_move_of_a_slab_atom_Å": 0.25, "wavenumbers_cm-1": "32 36 42 50 59 77 103 106 150 231 292 484", "poses_and_their_eV_above_it_on_the_structures_mesh": [["Al to 2 Al and 1 Sc; Br to 1 Al and 1 Sc; Br to 1 Sc", 0.0], ["Al to 2 Al and 1 Sc; Br to 1 Al and 1 Sc; Cl to 1 Sc", 0.03], ["Al to 2 Al and 1 Sc; Br to 1 Sc (×2); Cl to 1 Sc", 0.08], ["Al to 3 Al; Br to 1 Sc (×2); Cl to 1 Sc", 0.15]], "structure_Å": "Al1 0.00 0.00 2.19; Br2 -0.42 2.53 2.38; Br3 2.28 -0.52 2.79; Cl4 -1.24 -0.72 3.77; Sc(s) 2.07 -0.88 0.01; Al(s) -0.86 -0.93 -0.10; Al(s) 0.76 1.62 -0.24; Sc(s) -0.81 4.04 -0.06"}, "run_times": ["a search for a fragment's poses with the learned potential PET-MAD (68 atoms): 495 s on 16 vCPUs (AMD EPYC).", "relaxations with a learned potential, and not DFT (68 atoms): 25 s on one shared H100.", "rev-vdW-DF2 relaxation of a slab, 6 runs (64 to 68 atoms): 17 to 63 s each on 16 vCPUs (AMD EPYC).", "rev-vdW-DF2 single point on a slab, with a search for lower electronic states, 4 runs (64 to 68 atoms): 14 to 168 s each on 16 vCPUs (AMD EPYC).", "r²SCAN+rVV10 single point on a slab, with a search for lower electronic states, 2 runs (64 to 68 atoms): 59 to 75 s each on 16 vCPUs (AMD EPYC).", "optB88-vdW single point on a slab, with a search for lower electronic states, 2 runs (64 to 68 atoms): 21 to 23 s each on 16 vCPUs (AMD EPYC).", "RPBE single point on a slab, with a search for lower electronic states, 2 runs (64 to 68 atoms): 12 to 23 s each on 16 vCPUs (AMD EPYC).", "rev-vdW-DF2 force constants of an adsorbate by finite differences in the DFT code (68 atoms): 203 s on 16 vCPUs (AMD EPYC)."]}